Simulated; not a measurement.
{"fragment": "CH3CHCH2", "formula": "C3H6", "face": "MnP-type RhSi(011)", "about": "Part of a network of reactions for the thermal atomic layer deposition of RhSi on itself. The slab was cut from the crystal at rev-vdW-DF2's lattice (a = 5.570, b = 3.107, c = 6.393 Å), and is 7.0 Å thick, with its lowest 50% of atoms held and Si outermost. In rev-vdW-DF2 it had the lowest surface energy of 38 endings of 9 low-index faces that aren't polar, each in its smallest cell, at chemical potentials midway between those of the film's equilibria with its two neighbouring solids. In rev-vdW-DF2's tests of this slab with Cl, CO and an adatom, a finer k-mesh than the energies' moved an energy of adsorption by up to 0.02 eV (1.2%), and more held layers by 0.05 eV (3.8%), where the percentages are of those energies' mean size. The film is taken to be this form of the crystal, though it may grow in another, or be amorphous.", "method": "Plane-wave PAW DFT. rev-vdW-DF2 made the structures and vibrations, from starts that learned potentials proposed, and r²SCAN+rVV10, optB88-vdW and RPBE are single points on those structures. optB88-vdW is close kin to rev-vdW-DF2, so their agreement shows little, and RPBE has no dispersion, so it binds large fragments too weakly. A star marks what is adsorbed. Each fragment is alone in its cell on a clean face, where a film that grows is crowded and rough. Energies are electronic, with no zero-point energy unless they say so. The slab is Rh48Si48, with its lowest 48 atoms held, in a cell of 1.58 nm² by 25 Å, with a dipole correction. Its k-mesh is 2×2 shifted for structures and 2×2 shifted for energies, which are extrapolated from a Gaussian smearing of 0.2 eV. Each energy had a search for lower electronic states. rev-vdW-DF2's also tested for a magnet, and the other methods have spin only where it found one. Free molecules and solids were relaxed in rev-vdW-DF2 too, in cells and meshes of their own, and each method has one cutoff for them and the slab. Atoms count as bonded within 1.22 times the sum of their covalent radii plus 0.1 Å, and hollows of different stacking aren't told apart. Wavenumbers are with the slab held still, so by the reduced mass the stretch of a bond to one of its atoms is too low, by up to about half where that atom is much the lighter.", "search": "The learned potential PET-MAD relaxed 112 starts, which were made by docking it at random sites. It then tried 64 changes to the lowest. Another learned potential relaxed 144 more starts. DFT relaxed 5 of the proposed structures.", "known_errors": ["Against 9 binding energies of H, O and small molecules on Ru, Rh and Ir, derived from measurements, the mean absolute error was 0.33 eV (29% of the mean size) in rev-vdW-DF2, 0.49 (43%) in r²SCAN+rVV10, 0.33 (29%) in optB88-vdW and 0.29 (25%) in RPBE. In rev-vdW-DF2, all of them were too strong. RPBE's error is mostly that of NH₃ and two alkanes, which it binds too weakly or not at all. In rev-vdW-DF2, 7 differences between them of over 0.2 eV (0.61 on average) were 25% off, and 100% had the right sign. So rev-vdW-DF2 missed our pass mark (0.2 eV and 25%, with differences under 50% off and 85% right in sign). Trends between faces are barely tested. No measured case had a halogen, a precursor or a large ligand, or was on Mo or a compound.", "A random 75 early fragments were searched again, about three times as hard and from another seed. In rev-vdW-DF2 that found a state over 0.1 eV lower (3% of a mean formation energy) in 6 of them, by at most 0.8 eV. The larger ones among them had had about 50 to 65 starts on PET-MAD, where later ones have 112."], "adsorption_energy_eV": {"reaction": "CH3CHCH2(g) → CH3CHCH2*", "rev-vdW-DF2": -0.96, "r²SCAN+rVV10": -1.1, "optB88-vdW": -1.02, "RPBE": -0.26, "range": "0.84 eV, 101% of their mean size (0.14 eV without RPBE)", "signs": "agree"}, "formation_energy_eV": {"reaction": "3 CH4(g) → CH3CHCH2* + 3 H2(g)", "rev-vdW-DF2": 1.87, "r²SCAN+rVV10": 2.07, "optB88-vdW": 1.78, "RPBE": 2.78, "range": "1.00 eV, 47% of their mean size (0.29 eV without RPBE)", "signs": "agree"}, "desorption": {"about": "Whole, by detailed balance with an ideal gas, assuming that every collision sticks with no barrier, on 15 sites a nm². It may react sooner. The adsorbate's atoms vibrate harmonically on a rigid slab, with imaginary modes and those under 50 cm⁻¹ raised to that, which understates the entropy of what is loosely bound.", "°C": [200, 300, 400], "rev-vdW-DF2_zero_point_change_on_adsorbing_eV": 0.05, "free_energy_of_adsorption_at_10_Pa_eV": {"rev-vdW-DF2": [0.39, 0.67, 0.94], "r²SCAN+rVV10": [0.26, 0.53, 0.8], "optB88-vdW": [0.33, 0.61, 0.88]}, "log10_rate_constant_per_s": {"rev-vdW-DF2": [8.3, 9.9, 11.1], "r²SCAN+rVV10": [6.8, 8.7, 10.0], "optB88-vdW": [7.6, 9.4, 10.6], "range": [1.5, 1.2, 1.1]}, "unbound_at_this_structure_or_too_weakly_bound_for_a_rate_in": ["RPBE"]}, "in_rev-vdW-DF2": {"bonded": "C to 1 Si (×2)", "bonds_to_the_slab_Å": {"C1–Si(s)": [1.95], "C4–Si(s)": [1.96]}, "own_bonds_Å": {"C1–H2": 1.1, "C1–H3": 1.1, "C1–C4": 1.57, "C4–H5": 1.1, "C4–C6": 1.53, "C6–H7": 1.1, "C6–H8": 1.1, "C6–H9": 1.1}, "bader_charge_e": -1.15, "bader_charges_e": {"C1": -0.62, "H2": 0.01, "H3": 0.01, "C4": -0.56, "H5": 0.01, "C6": 0.02, "H7": -0.01, "H8": -0.01, "H9": -0.01}, "work_function_eV": {"clean": 4.84, "with_it": 4.69}, "largest_move_of_a_slab_atom_Å": 0.41, "wavenumbers_cm-1": "75 94 201 239 250 400 442 580 663 814 923 975 1020 1057 1142 1155 1251 1349 1378 1433 1436 2910 2911 2919 2966 2970 2985", "poses_and_their_eV_above_it_on_the_structures_mesh": [["C to 1 Si (×2)", 0.0], ["C to 1 Rh; C to 1 Si", 0.05], ["C to 1 Si; C to 1 Rh", 0.06], ["C to 1 Rh; C to 1 Si", 0.09], ["C to 1 Si; C to 1 Rh", 0.1]], "structure_Å": "C1 0.00 0.00 2.04; H2 0.87 -0.62 2.31; H3 -0.07 0.80 2.80; C4 -1.31 -0.87 2.07; H5 -1.12 -1.76 2.69; C6 -2.49 -0.09 2.66; H7 -3.41 -0.70 2.70; H8 -2.71 0.81 2.06; H9 -2.26 0.24 3.69; Si(s) 0.38 0.78 0.29; Si(s) -1.77 -1.55 0.29"}, "run_times": ["a search for a fragment's poses with the learned potential PET-MAD (105 atoms): 466 s on 16 vCPUs (AMD EPYC).", "relaxations with a learned potential, and not DFT (105 atoms): 35 s on one shared H100.", "rev-vdW-DF2 relaxation of a slab, 6 runs (96 to 105 atoms): 34 to 214 s each on 16 vCPUs (AMD EPYC).", "rev-vdW-DF2 single point on a slab, with a search for lower electronic states, 4 runs (96 to 105 atoms): 30 to 326 s each on 16 vCPUs (AMD EPYC).", "r²SCAN+rVV10 single point on a slab, with a search for lower electronic states, 2 runs (96 to 105 atoms): 138 to 178 s each on 16 vCPUs (AMD EPYC).", "optB88-vdW single point on a slab, with a search for lower electronic states, 2 runs (96 to 105 atoms): 26 to 56 s each on 16 vCPUs (AMD EPYC).", "RPBE single point on a slab, with a search for lower electronic states, 2 runs (96 to 105 atoms): 19 to 38 s each on 16 vCPUs (AMD EPYC).", "rev-vdW-DF2 force constants of an adsorbate by finite differences in the DFT code, 2 runs (105 atoms): 476 to 696 s each on 16 vCPUs (AMD EPYC)."]}